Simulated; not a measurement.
{"series": "Capture at the levels of O_C in diamond", "what_changes": "the charge", "about": "These values are gathered from the members' own records, and the series may have further members that aren't given here. A pair of members is compared in the methods that have both. The methods disagree on it if two put it in opposite orders, each by more than any stated margin, and it's otherwise too close to tell if one is within that margin. Signs are counted likewise. A percentage is null where the mean size is within the margin. Agreement between methods doesn't show that they're right.", "quantities": [{"quantity": "the level above the valence band, in eV", "methods_and_checks": ["DFT, in supercells of 120 to 224 sites, with the screened hybrid HSE06, r²SCAN with 1/ε∞ of exact exchange (DD-r²SCAN), the middle-range hybrid HISS and plain r²SCAN. Each has its own band edges and its own curves, along the line between the two charges' minima. A small v is a vacancy. HSE06's levels passed their lab check, missing 55 measured ones, mostly in Si, Ge and GaN, by 0.13 eV on average (10% of the gap), while HISS's and r²SCAN's failed it. HSE06's differences within a host missed by 0.14 eV, nearly their own mean size, its only three in oxides were about 0.4 eV too shallow, and no gate oxide or silicon nitride was checked."], "members": [{"member": "(+2/+1)", "note": "Its own record has further notes. It's outside the gap in r²SCAN.", "HSE06": 0.33, "HISS": 0.47}, {"member": "(+1/0)", "note": "Its own record has further notes.", "HSE06": 2.08, "HISS": 2.37}, {"member": "(0/-1)", "note": "Its own record has further notes.", "HSE06": 4.12, "HISS": 4.69}, {"member": "(-1/-2)", "note": "Its own record has further notes. It's outside the gap in r²SCAN.", "HSE06": 5.18, "HISS": 5.71}], "agreement": {"margin": 0.03, "all methods": {"on_each_member's_sign": {"agree": 3}, "on_each_pair's_order": {"agree": 6, "disagree": 0}}, "HISS against HSE06": {"on_each_member's_sign": {"agree": 4, "disagree": 0}, "on_each_pair's_order": {"agree": 6, "disagree": 0}, "mean_difference": 0.383, "mean_absolute_difference_as_percent_of_the_mean_size": 13.1, "mean_absolute_difference_in_changes_between_members_as_percent_of_their_mean_size": 9.2}}}, {"quantity": "the mean of the two charges' relaxation energies, in eV", "methods_and_checks": ["DFT, in supercells of 120 to 224 sites, with the screened hybrid HSE06, r²SCAN with 1/ε∞ of exact exchange (DD-r²SCAN), the middle-range hybrid HISS and plain r²SCAN. Each has its own band edges and its own curves, along the line between the two charges' minima. A small v is a vacancy. These missed their lab check: 20 in HSE06, mostly in GaN, were too large by 0.17 eV on average (53% of their mean), as an offset and not a factor, though changes within a host were good to 28%."], "members": [{"member": "(+2/+1)", "note": "Its own record has further notes.", "HSE06": 0.61, "HISS": 0.88}, {"member": "(+1/0)", "note": "Its own record has further notes.", "HSE06": 0.83, "HISS": 1.14}, {"member": "(0/-1)", "note": "Its own record has further notes. In HSE06, DD-r²SCAN, HISS and r²SCAN O_C(-1) changes its electronic state on the way to the conduction band, probably as its remaining hole hops to the carrier's atom.", "HISS": 0.26}, {"member": "(-1/-2)", "note": "Its own record has further notes.", "HSE06": 0.12, "HISS": 0.22}]}, {"quantity": "the classical barrier to capturing an electron, in eV, where the level is in the gap and the curves give one under 2.5", "methods_and_checks": ["DFT, in supercells of 120 to 224 sites, with the screened hybrid HSE06, r²SCAN with 1/ε∞ of exact exchange (DD-r²SCAN), the middle-range hybrid HISS and plain r²SCAN. Each has its own band edges and its own curves, along the line between the two charges' minima. A small v is a vacancy. These missed their lab check: half of 16 in HSE06 were 0.12 to 2.3 eV where the measured activation energy is under 0.09, so a high one doesn't show that the real capture is slow."], "members": [{"member": "(+2/+1)", "note": "Its own record has further notes. HSE06's is not found, as the level stops moving."}, {"member": "(+1/0)", "note": "Its own record has further notes. HSE06's is 2.0 to over 2.5, by where the extension begins. HISS's rests on an extended curve. In HSE06 the range of the electron's barrier includes an extension from a point at which two orbitals seem to mix, which tends to be too high."}, {"member": "(0/-1)", "note": "Its own record has further notes. HSE06's is over 2.4. In HSE06 O_C(-1) changes its electronic state on the way to the conduction band, probably as its remaining hole hops to the carrier's atom."}, {"member": "(-1/-2)", "note": "Its own record has further notes.", "HSE06": 0.0, "HISS": 0.01}]}]}